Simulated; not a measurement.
{"material": "amorphous Si₂N₂O", "defect": "C in place of O", "method": "These results are calculated by density functional theory, in the hybrid HSE06 unless a key names another functional. The film is modelled by 6 periodic cells, with no surface, which were chosen from 32 for a low energy, a wide gap and few dangling bonds. First the learned potential PET-MAD-S 1.6 quenched 1 from the melt at about 60 K/ps, with springs to keep hot anions from pairing; learned NEP potentials quenched 5 from the melt at about 4 K/ps and a chosen density, with springs against gas molecules, and the learned PET-MAD-S 1.6 annealed those. r²SCAN then aged each by keeping whichever of over 100 local disturbances lowered it, and r²SCAN+rVV10 relaxed it to zero stress. Plain r²SCAN then relaxed its atoms once more. Each site is a random O atom of a cell. The film only relaxes about the defect, and isn't melted or annealed with it, so an impurity that was there during growth may be bonded otherwise. Our plane-wave PAW DFT code relaxed each charge at fixed volume and spin, first in r²SCAN (500 eV) from distorted starts and from the neighbouring charges' structures, and then in HSE06 (450 eV) from the best of those, at the k-point (¼, ¼, ¼), with Γ too for the band edges. Spin–orbit coupling and zero-point motion are left out. Charged cells have Kumagai and Oba's correction, and vertical levels that of Gake et al., both in our own code, with the film's dielectric constants from perturbation theory in r²SCAN, at Γ in one to three of its cells.", "known_error": "In our tests, mostly on vacancies, H and main-group guests in oxides and nitrides, a site's thermodynamic level in HSE06 moved by 0.05 eV in VASP at the same structures (root mean square), by 0.2 in a cell four times as large, and by 0.2 with 60% more starts, which moved a mean of six sites by 0.1. Most hardly moved, and a few by 1 eV or more. Those starts moved HSE06's vertical levels by 0.4 eV, and formation energies in both HSE06 and r²SCAN by 0.2, apart from two sites in Si₃N₄. Where we compared them, HSE06's gaps of such cells lay from about 1.5 eV under measured ones (SiO₂ and AlN) to about 1 over (Nb₂O₅), so whether a level near an edge is in a real film's gap isn't settled.", "check_against_measurements": "We found no measured level of an identified defect in an amorphous nitride. In HSE06, eleven vertical levels in amorphous oxides were 0.9 eV from measured absorption, photoemission and detrapping energies (root mean square), which misses our bar of 0.6, though an absorption also has the attraction that these leave out. The error in a change was 1.2 eV, against 2.1 for predicting none. HSE06's thermodynamic levels in two silicate glasses failed against redox potentials in melts: under 80% of pairs were in order, and changes were worse than predicting none. A melt compensates each charge and these cells don't, and the errors follow the defect's charge, by about 1 eV for each unit.", "definitions": "A level is the Fermi level at which two relaxed charges are equal in energy, whatever barrier lies between them. A vertical level keeps the atoms of its first charge, and has no attraction between electron and hole. Each method's edges are its own highest filled and lowest empty levels of the same cell with nothing added. They can be tail states, and they and the film's own traps can lie on the miscoordinated atoms that a fast quench leaves. U is the level at which a charge gains an electron less that at which it loses one. It is given only at sites where every carrier is on or beside the defect, so its mean needn't be the difference of the mean levels. A carrier counts as spread if under about half of it lies in a sphere of 15 atoms' volume. So small a cell can't hold a shallow, hydrogen-like state. A state with no unpaired electron is spin-restricted. Each method has its own state of each charge, which is the lowest that it found, except that one with a spread carrier has to be 0.7 eV lower to count, and one with a carrier trapped elsewhere 0.5 eV. Charges that weren't tried can be lower, as the film itself can trap further carriers. A bond is any contact within 0.45 Å of the covalent radii's sum that no third atom bridges at over 80°. Formation energies have the Fermi level at the method's own valence edge, and exchange atoms with graphite and O₂ molecules. They leave out what the glass itself gained, where undoing the defect shows a gain. An atom's spin or share is that in its Voronoi cell.", "charges_tried": ["+2", "+1", "0", "−1", "−2"], "site": "4 of 6", "place_angstrom": [8.61, 6.26, 9.69], "bonds_of_the_O_that_was_there_in_r2scan": "Si at 1.61, Si at 1.63 Å", "the_host_cells_atoms_by_number_of_bonds_in_r2scan": {"N": {"2": 1, "3": 42, "4": 1}, "O": {"2": 21, "3": 1}, "Si": {"4": 43, "5": 1}}, "structure_before_relaxing_made_from_the_r2scan_host": {"lattice_angstrom": [[10.914, -0.054, 0.13], [-0.053, 10.966, 0.241], [0.13, 0.241, 10.804]], "positions_angstrom": {"N1": [7.07, 7.89, 7.65], "N2": [8.35, 8.56, 3.06], "N3": [9.15, 5.31, 3.82], "N4": [4.66, 2.95, 1.29], "N5": [0.16, 7.31, 9.92], "N6": [0.18, 7.77, 3.77], "N7": [9.4, 1.36, 2.13], "N8": [4.72, 7.59, 9.45], "N9": [7.15, 4.11, 5.3], "N10": [1.96, 6.48, 0.44], "N11": [10.13, 6.5, 1.86], "N12": [2.48, 6.41, 8.42], "N13": [0.32, 10.53, 9.38], "N14": [7.04, 9.57, 5.29], "N15": [10.69, 0.41, 7.08], "N16": [4.58, 2.88, 9.33], "N17": [0.65, 8.8, 1.21], "N18": [1.11, 5.06, 3.79], "N19": [4.57, 0.67, 7.57], "N20": [6.7, 1.43, 5.86], "N21": [6.26, 9.37, 9.93], "N22": [10.74, 10.15, 3.73], "N23": [9.74, 8.45, 8.15], "N24": [2.72, 9.41, 2.91], "N25": [6.81, 4.29, 10.28], "N26": [9.08, 0.67, 4.9], "N27": [0.22, 2.04, 4.36], "N28": [8.83, 8.58, 10.92], "N29": [4.14, 2.86, 6.56], "N30": [2.09, 1.67, 8.58], "N31": [4.63, 4.91, 4.65], "N32": [6.81, 4.12, 2.55], "N33": [9.22, 5.74, 6.67], "N34": [9.28, 2.9, 6.58], "N35": [4.42, 7.42, 1.33], "N36": [1.86, 0.17, 0.3], "N37": [9.03, 4.03, 0.93], "N38": [4.16, 11.0, 5.42], "N39": [3.83, 0.69, 2.48], "N40": [4.1, 5.25, 10.42], "N41": [7.07, 0.14, 3.15], "N42": [5.15, 9.08, 3.41], "N43": [2.75, 3.19, 3.56], "N44": [4.99, 5.14, 7.8], "O45": [4.12, 9.87, 0.55], "O46": [9.26, 8.27, 5.68], "O47": [2.71, 5.19, 6.16], "O48": [7.08, 1.91, 0.96], "O49": [8.5, 10.62, 9.13], "O50": [2.2, 10.32, 7.25], "O51": [0.53, 4.55, 7.42], "O52": [0.39, 3.21, 2.02], "O53": [0.66, 7.03, 6.59], "O54": [3.16, 6.91, 3.8], "O55": [2.4, 3.08, 10.89], "O56": [7.64, 10.5, 0.95], "O57": [7.62, 6.35, 1.67], "O58": [9.33, 3.99, 8.99], "O59": [6.92, 3.19, 7.84], "O60": [5.27, 2.46, 3.88], "O61": [7.24, 6.82, 5.12], "O62": [4.64, 9.01, 7.33], "O63": [10.91, 2.27, 10.65], "O64": [2.31, 8.95, 9.78], "O65": [3.49, 5.1, 2.18], "Si66": [10.14, 1.57, 5.9], "Si67": [4.92, 8.69, 10.79], "Si68": [10.18, 0.81, 3.57], "Si69": [3.12, 10.66, 1.51], "Si70": [9.83, 4.28, 7.47], "Si71": [10.1, 2.67, 1.21], "Si72": [4.06, 10.4, 3.85], "Si73": [8.49, 4.71, 10.17], "Si74": [4.24, 4.56, 6.29], "Si75": [7.34, 8.14, 6.09], "Si76": [5.95, 3.99, 4.05], "Si77": [0.45, 7.12, 0.78], "Si78": [3.76, 2.05, 8.1], "Si79": [3.02, 5.13, 3.75], "Si80": [7.46, 0.29, 4.84], "Si81": [9.49, 7.61, 9.65], "Si82": [1.08, 3.31, 3.5], "Si83": [1.27, 9.93, 10.63], "Si84": [4.96, 1.43, 6.0], "Si85": [6.85, 9.4, 3.58], "Si86": [3.91, 3.59, 10.72], "Si87": [3.82, 10.33, 7.02], "Si88": [7.53, 2.85, 6.39], "Si89": [4.01, 2.37, 2.79], "Si90": [1.83, 7.37, 9.63], "Si91": [4.12, 6.09, 8.93], "Si92": [8.19, 5.49, 5.26], "Si93": [9.91, 10.19, 8.44], "Si94": [7.82, 0.76, 1.75], "Si95": [9.74, 8.76, 4.12], "Si96": [0.96, 9.08, 2.88], "Si97": [5.79, 8.5, 8.45], "Si98": [8.3, 4.97, 2.28], "Si99": [8.69, 7.56, 1.66], "Si100": [5.88, 3.93, 8.82], "Si101": [3.5, 6.02, 0.91], "Si102": [1.57, 5.78, 7.13], "Si103": [6.31, 3.32, 1.07], "Si104": [1.55, 1.88, 10.25], "Si105": [3.93, 7.98, 2.88], "Si106": [10.0, 7.32, 6.88], "Si107": [7.79, 9.88, 10.4], "Si108": [1.26, 0.34, 7.84], "Si109": [10.73, 6.05, 3.49], "C110": [8.61, 6.26, 9.69]}}, "gap_in_hse06_ev": 4.78, "gap_in_r2scan_ev": 3.81, "levels": [{"charges": "+2/+1", "above_valence_edge_in_hse06_ev": 0.82, "below_conduction_edge_in_hse06_ev": 3.95, "above_valence_edge_in_r2scan_ev": 0.07}, {"charges": "+1/0", "above_valence_edge_in_hse06_ev": 2.48, "below_conduction_edge_in_hse06_ev": 2.3, "above_valence_edge_in_r2scan_ev": 1.53}, {"charges": "0/−1", "above_valence_edge_in_hse06_ev": 2.23, "below_conduction_edge_in_hse06_ev": 2.55, "above_valence_edge_in_r2scan_ev": 1.67}, {"charges": "−1/−2", "above_valence_edge_in_hse06_ev": 2.88, "below_conduction_edge_in_hse06_ev": 1.89, "above_valence_edge_in_r2scan_ev": 2.34}, {"charges": "+1/−1", "above_valence_edge_in_hse06_ev": 2.35, "below_conduction_edge_in_hse06_ev": 2.42, "above_valence_edge_in_r2scan_ev": 1.6}], "vertical_levels": [{"from_charge": "+1", "to_charge": "+2", "above_valence_edge_in_hse06_ev": -0.27, "below_conduction_edge_in_hse06_ev": 5.05, "notes_on_hse06": ["Here it lies within the valence band."]}, {"from_charge": "+1", "to_charge": "0", "above_valence_edge_in_hse06_ev": 3.08, "below_conduction_edge_in_hse06_ev": 1.69}, {"from_charge": "0", "to_charge": "+1", "above_valence_edge_in_hse06_ev": -0.39, "below_conduction_edge_in_hse06_ev": 5.17, "notes_on_hse06": ["Here it lies within the valence band."]}, {"from_charge": "0", "to_charge": "−1", "above_valence_edge_in_hse06_ev": 3.78, "below_conduction_edge_in_hse06_ev": 1.0}, {"from_charge": "−1", "to_charge": "0", "above_valence_edge_in_hse06_ev": 0.41, "below_conduction_edge_in_hse06_ev": 4.36}, {"from_charge": "−1", "to_charge": "−2", "above_valence_edge_in_hse06_ev": 4.25, "below_conduction_edge_in_hse06_ev": 0.52}, {"from_charge": "−2", "to_charge": "−1", "above_valence_edge_in_hse06_ev": 1.79, "below_conduction_edge_in_hse06_ev": 2.99}], "u_by_charge_in_hse06_ev": {"+1": 1.66, "0": -0.25, "−1": 0.66}, "states_in_hse06": [{"charge": "+2", "unpaired_electrons": 0, "carriers": "on or beside the defect", "lowest_of_the_charges_tried_at_fermi_levels": "below 0.82 eV", "formation_energy_in_r2scan_ev": 6.49, "correction_included_in_hse06_ev": 1.02, "bonds_of_the_added_C": "N at 1.44, N at 1.59, Si at 1.80, Si at 1.83 Å", "new_bonds_between_anions": ["N1–C110 at 1.44 Å", "N23–C110 at 1.59 Å"], "unpaired_electrons_tried_in_either_method": [0, 2], "starts": {"HSE06": 2, "r²SCAN": 14}, "largest_force_ev_per_angstrom": 0.034, "relaxed_positions_of_atoms_that_moved_over_0.15_angstrom": {"N1": [7.32, 8.02, 7.66], "N13": [0.38, 10.66, 9.43], "N15": [10.77, 0.63, 7.18], "N23": [9.71, 8.98, 8.17], "N33": [9.27, 5.57, 6.44], "O49": [8.52, 11.0, 9.4], "O53": [0.55, 7.03, 6.78], "O56": [7.5, 10.47, 1.11], "O57": [7.66, 6.32, 1.48], "O58": [9.27, 4.43, 8.95], "O62": [4.88, 9.04, 7.28], "Si73": [8.43, 4.28, 10.26], "Si75": [7.46, 8.13, 5.97], "Si81": [9.63, 8.03, 9.59], "Si93": [9.88, 10.61, 8.6], "Si106": [9.86, 7.14, 6.86], "Si107": [7.8, 10.0, 10.5], "C110": [8.66, 7.77, 8.09]}}, {"charge": "+1", "unpaired_electrons": 1, "carriers": "on or beside the defect", "lowest_of_the_charges_tried_at_fermi_levels": "above 0.82 eV and below 2.35 eV", "formation_energy_in_r2scan_ev": 6.56, "correction_included_in_hse06_ev": 0.29, "bonds_of_the_added_C": "N at 1.40, N at 1.44, Si at 1.84 Å", "new_bonds_between_anions": ["N1–C110 at 1.40 Å", "N23–C110 at 1.44 Å"], "shortest_new_or_shortened_unbridged_contacts_between_the_films_cations": ["Si73–Si81 at 2.38 Å"], "atoms_with_most_spin": [{"atom": "C110", "spin": 0.59}], "other_minima": [{"uncorrected_energy_over_this_in_hse06_ev": 0.99, "unpaired_electrons": 1, "carriers": "some trapped elsewhere in the film"}], "unpaired_electrons_tried_in_either_method": [1, 3], "starts": {"HSE06": 2, "r²SCAN": 14}, "largest_force_ev_per_angstrom": 0.012, "relaxed_positions_of_atoms_that_moved_over_0.15_angstrom": {"N1": [7.33, 8.12, 7.7], "N5": [-0.07, 7.27, 9.85], "N10": [1.77, 6.4, 0.4], "N23": [9.7, 8.64, 7.85], "N28": [8.65, 8.36, 11.06], "N32": [6.85, 3.96, 2.62], "O46": [9.21, 8.17, 5.56], "O57": [7.52, 6.23, 1.85], "O58": [9.32, 4.25, 9.01], "O61": [7.15, 6.8, 5.27], "O62": [4.86, 9.05, 7.26], "O64": [2.21, 8.82, 9.77], "Si73": [8.5, 4.85, 10.29], "Si75": [7.48, 8.2, 6.0], "Si77": [0.28, 7.12, 0.74], "Si81": [9.11, 7.13, 9.92], "Si90": [1.64, 7.28, 9.6], "Si99": [8.57, 7.46, 1.8], "Si101": [3.34, 6.02, 0.89], "C110": [8.55, 7.96, 8.38]}}, {"charge": "0", "unpaired_electrons": 2, "carriers": "on or beside the defect", "formation_energy_in_r2scan_ev": 8.09, "bonds_of_the_added_C": "Si at 1.77, Si at 1.79 Å", "atoms_with_most_spin": [{"atom": "C110", "spin": 1.57}], "other_minima": [{"uncorrected_energy_over_this_in_hse06_ev": 0.56, "unpaired_electrons": 0}], "unpaired_electrons_tried_in_either_method": [0, 2], "starts": {"HSE06": 2, "r²SCAN": 21}, "largest_force_ev_per_angstrom": 0.007, "relaxed_positions_of_atoms_that_moved_over_0.15_angstrom": {"Si81": [9.55, 7.74, 9.59]}}, {"charge": "−1", "unpaired_electrons": 1, "carriers": "on or beside the defect", "lowest_of_the_charges_tried_at_fermi_levels": "above 2.35 eV and below 2.88 eV", "formation_energy_in_r2scan_ev": 9.76, "correction_included_in_hse06_ev": 0.23, "bonds_of_the_added_C": "Si at 1.76, Si at 1.85, Si at 2.03 Å", "atoms_with_most_spin": [{"atom": "C110", "spin": 0.77}], "unpaired_electrons_tried_in_either_method": [1], "starts": {"HSE06": 1, "r²SCAN": 15}, "largest_force_ev_per_angstrom": 0.023, "relaxed_positions_of_atoms_that_moved_over_0.15_angstrom": {"N5": [0.27, 7.66, 10.0], "N23": [9.66, 8.65, 8.22], "N28": [8.85, 8.71, 11.03], "N33": [9.1, 5.54, 6.61], "O49": [8.54, 10.8, 9.27], "O51": [0.47, 4.43, 7.49], "O53": [0.38, 6.93, 6.93], "O56": [7.45, 10.52, 1.0], "O58": [9.26, 3.7, 8.97], "O64": [2.44, 9.03, 9.84], "Si81": [9.57, 7.86, 9.74], "Si95": [9.75, 8.71, 4.28], "Si102": [1.44, 5.74, 7.25], "Si106": [9.66, 7.03, 7.44], "C110": [9.03, 6.28, 9.21]}}, {"charge": "−2", "unpaired_electrons": 0, "lowest_of_the_charges_tried_at_fermi_levels": "above 2.88 eV", "formation_energy_in_r2scan_ev": 12.1, "correction_included_in_hse06_ev": 0.92, "bonds_of_the_added_C": "Si at 1.72, Si at 1.78, Si at 1.84 Å", "unpaired_electrons_tried_in_either_method": [0], "starts": {"HSE06": 1, "r²SCAN": 8}, "largest_force_ev_per_angstrom": 0.008, "relaxed_positions_of_atoms_that_moved_over_0.15_angstrom": {"N5": [0.39, 8.05, 10.09], "N17": [0.8, 8.89, 1.39], "N33": [9.09, 5.51, 6.68], "O45": [4.23, 9.93, 0.64], "O47": [2.61, 5.16, 6.28], "O51": [0.48, 4.35, 7.5], "O53": [0.38, 6.85, 6.92], "O58": [9.2, 3.61, 9.0], "O64": [2.59, 9.02, 9.9], "Si70": [9.75, 4.12, 7.55], "Si73": [8.63, 4.72, 10.07], "Si75": [7.51, 8.16, 6.05], "Si77": [0.55, 7.28, 0.9], "Si81": [9.65, 7.81, 9.79], "Si90": [1.94, 7.49, 9.69], "Si96": [1.0, 9.11, 3.05], "Si102": [1.43, 5.68, 7.28], "Si106": [9.7, 6.87, 7.65], "C110": [9.3, 6.19, 9.32]}}]}